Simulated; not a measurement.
{"material": "LaSn₃ on c-BN(110)", "family": "contacts to nitride semiconductors", "design": {"semiconductor": "c-BN", "face": "(110)", "contact": "LaSn3"}, "name": "LaSn₃ on c-BN(110)", "semiconductor": "c-BN", "semiconductor_face": "(110)", "contact": "LaSn3", "contact_structure": "relaxed from COD 5910073", "contact_space_group": "Pm-3m", "spin": "none, so any magnetic order is left out", "terminating_element": null, "segregated_element": null, "method": "Periodic cells of alternating semiconductor and contact, each with two interfaces and its own orientation of the contact, which takes the strain. The learned potential PET-MAD chose each cell's endings and arrangement. Our DFT code then relaxed all but the semiconductor's middle in r²SCAN (PAW, 480 eV). A barrier joins r²SCAN's Fermi level to the bulk's HSE06 band edges through the electrostatic potential in that middle, with spin–orbit coupling in the valence edge. It and the interface energy are means of the cell's two interfaces. The interface energy is against the bulk semiconductor and the strained contact, whose strain energy is the learned potential's, at the chemical potentials given, which are in the middle of any range that is left free, and against the pure element for any added atoms. That with no reservoir has each cell at the potentials that favour it least, of those that the two crystals allow. A relaxation has settled once its forces are under 0.12 eV/Å and the next step promises under 0.03 eV, or once they are under 0.35 eV/Å and two steps have gained under 0.03 eV.", "check_against_measurements": {"summary": "This method failed its comparison with measurements on such contacts. Against published electron barriers of 13 contacts on GaN and AlN, it was 1.16 eV off (root mean square), though studies of n-type and p-type layers differ by more than that among themselves. Within one study, the difference between two contacts was 1.00 eV off, which is worse than the 0.42 eV of predicting none. AlGaN₂, BN, most compounds and interface energies are unchecked. That comparison came before the search was made to favour stoichiometric faces, and a rerun of most of its cases was still worse than predicting none. The calculated gaps of GaN and AlN are 3.15 and 5.61 eV, against a measured 3.43 (Liu et al., MRS Proceedings) and 6.02 (Physical Review B 82, 075208, 2010). So these values are this method's, and aren't known to be a real contact's.", "properties": {}}, "notes": ["with one cell, the barrier is that of the arrangement found, and another search could give a different one", "every interface is clean and at 0 K; the search lets the outer 3 to 4 Å of each crystal mix, which for a reactive metal can take up most or all of the contact, as that may be only 11 Å thick", "the search is short and can miss the lowest arrangement, and the barriers have no image lowering or band bending", "the k-mesh is shifted to leave out the zone's centre, so states at a band's very edge aren't sampled; a negative barrier means that the Fermi level lies in the band, and its size is rough", "VASP supplied the band edges' small steps from the k-mesh to the true extrema, and the spin–orbit shift", "in choosing the cells, any more or less N than a stoichiometric face has was priced at whichever end of the semiconductor's range of chemical potentials favours it least"], "electron_barrier_eV": 2.25, "hole_barrier_eV": 3.53, "hse06_band_gap_eV": 5.78, "interface_energy_J_per_m2": 2.91, "interface_energy_with_no_reservoir_J_per_m2": 3.58, "values_are": "means over the cells", "cells_without_a_result": 0, "barrier_standard_error_eV": 0.71, "barrier_standard_error_is": "from the difference between a cell's two interfaces", "chemical_potentials_against_the_elements_eV": {"B": -1.32, "N": -1.32, "La": -1.31, "Sn": -0.44}, "cells": [{"contact_face": "(110)", "contact_strains_percent": [6.5, 6.5], "area_angstrom2": 36.9, "formula": "B64La6N64Sn11", "electron_barrier_eV": 2.25, "hole_barrier_eV": 3.53, "interface_energy_J_per_m2": 2.91, "rough_electron_barriers_at_the_semiconductors_upper_and_lower_faces_from_the_field_in_its_middle_eV": [1.54, 2.96], "k_mesh": [6, 4, 1], "largest_force_eV_per_angstrom": 0.307, "relaxation_settled": true, "thickest_mixed_layer_angstrom": 0.0, "contact_atoms": 17, "contact_atoms_over_3.6_angstrom_from_the_semiconductors": 14, "structure_from_the_learned_potential": {"lattice_angstrom": [[5.11, 0.0, 0.0], [0.0, 7.227, 0.0], [-1.392, -2.178, 36.44]], "species": ["La", "Sn", "Sn", "Sn", "La", "La", "N", "N", "N", "N", "B", "B", "B", "B", "N", "N", "B", "B", "N", "N", "B", "B", "N", "N", "N", "N", "B", "B", "B", "B", "B", "N", "N", "N", "B", "B", "N", "B", "N", "B", "B", "N", "N", "N", "B", "B", "N", "N", "N", "N", "B", "B", "B", "B", "N", "N", "N", "N", "B", "B", "B", "B", "N", "N", "N", "N", "B", "B", "B", "B", "N", "N", "N", "N", "B", "B", "B", "B", "N", "N", "N", "N", "B", "B", "B", "B", "N", "N", "N", "N", "B", "B", "B", "B", "B", "B", "B", "B", "N", "N", "N", "N", "B", "B", "B", "N", "N", "N", "N", "B", "B", "B", "B", "B", "N", "N", "N", "N", "B", "B", "N", "B", "B", "N", "N", "N", "B", "B", "B", "B", "N", "N", "N", "N", "La", "Sn", "Sn", "La", "Sn", "Sn", "Sn", "Sn", "La", "Sn", "Sn"], "cartesian_positions_angstrom": [[1.196, 3.6, -15.391], [0.669, 7.2, -15.054], [3.822, 4.873, -13.339], [3.792, 1.765, -13.361], [1.255, 6.825, -11.833], [1.28, 3.263, -11.676], [2.558, 6.257, -9.593], [0.016, 6.248, -9.591], [0.013, 2.634, -9.563], [2.556, 2.64, -9.562], [1.291, 5.457, -9.443], [1.287, 1.834, -9.419], [3.839, 5.591, -9.373], [3.838, 1.978, -9.355], [3.83, 4.481, -8.34], [3.832, 0.867, -8.342], [2.55, -0.028, -8.299], [0.002, -0.031, -8.298], [1.279, 4.46, -8.3], [1.275, 0.836, -8.295], [2.548, 3.586, -8.287], [0.008, 3.591, -8.291], [2.561, 6.306, -7.025], [-0.001, 6.307, -7.021], [2.555, 2.687, -7.016], [-0.006, 2.692, -7.018], [3.836, 5.415, -6.986], [1.28, 5.411, -6.989], [1.274, 1.79, -6.982], [3.832, 1.798, -6.981], [2.555, -0.009, -5.732], [3.834, 0.891, -5.747], [1.278, 0.886, -5.742], [3.831, 4.506, -5.747], [0.004, -0.006, -5.732], [2.553, 3.604, -5.73], [1.278, 4.508, -5.741], [0.003, 3.609, -5.733], [2.548, 6.315, -4.47], [1.274, 5.416, -4.459], [1.284, 1.804, -4.466], [5.105, 6.314, -4.474], [0.002, 2.703, -4.474], [2.561, 2.704, -4.467], [3.836, 1.803, -4.457], [3.827, 5.418, -4.457], [3.832, 4.517, -3.194], [3.832, 0.903, -3.194], [1.278, 4.517, -3.194], [1.278, 0.903, -3.194], [0.0, 0.0, -3.194], [0.0, 3.613, -3.194], [2.555, 0.0, -3.194], [2.555, 3.613, -3.194], [0.0, 6.323, -1.916], [0.0, 2.71, -1.916], [2.555, 6.323, -1.916], [2.555, 2.71, -1.916], [1.278, 1.807, -1.916], [1.278, 5.42, -1.916], [3.832, 1.807, -1.916], [3.832, 5.42, -1.916], [1.278, 0.903, -0.639], [1.278, 4.517, -0.639], [3.832, 0.903, -0.639], [3.832, 4.517, -0.639], [2.555, 3.613, -0.639], [2.555, 7.227, -0.639], [5.11, 3.613, -0.639], [5.11, 7.227, -0.639], [2.555, 2.71, 0.639], [2.555, 6.323, 0.639], [0.0, 2.71, 0.639], [0.0, 6.323, 0.639], [3.832, 5.42, 0.639], [3.832, 1.807, 0.639], [1.278, 5.42, 0.639], [1.278, 1.807, 0.639], [3.832, 4.517, 1.916], [3.832, 0.903, 1.916], [1.278, 4.517, 1.916], [1.278, 0.903, 1.916], [0.0, 0.0, 1.916], [0.0, 3.613, 1.916], [2.555, 0.0, 1.916], [2.555, 3.613, 1.916], [0.0, 6.323, 3.194], [0.0, 2.71, 3.194], [2.555, 6.323, 3.194], [2.555, 2.71, 3.194], [1.278, 1.807, 3.194], [1.278, 5.42, 3.194], [3.832, 1.807, 3.194], [3.832, 5.42, 3.194], [0.004, -0.002, 4.462], [2.552, -0.006, 4.458], [-0.0, 3.611, 4.462], [2.561, 3.614, 4.458], [3.836, 4.513, 4.471], [1.279, 0.898, 4.467], [1.278, 4.508, 4.472], [3.83, 0.894, 4.471], [3.837, 5.413, 5.734], [1.278, 5.414, 5.735], [1.281, 1.796, 5.733], [0.0, 6.313, 5.744], [2.558, 6.313, 5.751], [0.002, 2.698, 5.743], [2.555, 2.704, 5.748], [3.833, 1.799, 5.735], [-0.002, 3.599, 6.98], [-0.004, -0.011, 6.982], [2.552, -0.01, 6.986], [2.552, 3.606, 6.99], [3.829, 4.498, 7.03], [1.275, 4.496, 7.032], [1.277, 0.883, 7.022], [3.824, 0.886, 7.026], [3.832, 5.395, 8.302], [1.272, 5.4, 8.303], [-0.0, 2.652, 8.322], [1.278, 1.773, 8.317], [3.828, 1.779, 8.321], [-0.005, 6.269, 8.331], [2.554, 6.265, 8.345], [2.55, 2.669, 8.338], [-0.007, 3.726, 9.318], [-0.007, 0.167, 9.323], [2.549, 0.158, 9.349], [2.547, 3.748, 9.373], [1.268, 0.815, 9.578], [3.829, 0.815, 9.579], [3.842, 4.399, 9.629], [1.25, 4.399, 9.624], [5.017, 5.052, 11.981], [2.451, 3.146, 13.26], [2.459, 6.952, 13.25], [4.977, 1.442, 14.735], [4.294, 5.048, 15.044], [2.198, 6.809, 16.423], [2.217, 3.25, 16.434], [4.28, 1.396, 17.926], [4.898, 4.992, 18.19], [2.29, 3.241, 19.831], [2.265, 6.692, 19.848]]}, "structure_relaxed_in_r2scan": {"lattice_angstrom": [[5.11, 0.0, 0.0], [0.0, 7.227, 0.0], [-1.484, -2.216, 36.558]], "species": ["La", "Sn", "Sn", "Sn", "La", "La", "N", "N", "N", "N", "B", "B", "B", "B", "N", "N", "B", "B", "N", "N", "B", "B", "N", "N", "N", "N", "B", "B", "B", "B", "B", "N", "N", "N", "B", "B", "N", "B", "N", "B", "B", "N", "N", "N", "B", "B", "N", "N", "N", "N", "B", "B", "B", "B", "N", "N", "N", "N", "B", "B", "B", "B", "N", "N", "N", "N", "B", "B", "B", "B", "N", "N", "N", "N", "B", "B", "B", "B", "N", "N", "N", "N", "B", "B", "B", "B", "N", "N", "N", "N", "B", "B", "B", "B", "B", "B", "B", "B", "N", "N", "N", "N", "B", "B", "B", "N", "N", "N", "N", "B", "B", "B", "B", "B", "N", "N", "N", "N", "B", "B", "N", "B", "B", "N", "N", "N", "B", "B", "B", "B", "N", "N", "N", "N", "La", "Sn", "Sn", "La", "Sn", "Sn", "Sn", "Sn", "La", "Sn", "Sn"], "cartesian_positions_angstrom": [[1.155, 3.574, -15.4], [0.831, 7.227, -15.091], [3.811, 4.94, -13.425], [3.792, 1.781, -13.454], [1.285, 6.916, -11.763], [1.246, 3.317, -11.663], [2.549, 6.298, -9.573], [-0.007, 6.298, -9.574], [-0.008, 2.685, -9.545], [2.552, 2.685, -9.551], [1.271, 5.454, -9.522], [1.272, 1.83, -9.527], [3.825, 5.636, -9.37], [3.826, 2.021, -9.357], [3.831, 4.53, -8.324], [3.829, 0.909, -8.325], [2.543, 0.012, -8.336], [0.006, 0.012, -8.338], [1.278, 4.5, -8.298], [1.273, 0.884, -8.3], [2.548, 3.626, -8.33], [0.006, 3.629, -8.328], [2.557, 6.325, -7.018], [-0.005, 6.329, -7.017], [2.555, 2.717, -7.01], [-0.005, 2.714, -7.013], [3.832, 5.43, -7.012], [1.274, 5.425, -7.029], [1.277, 1.81, -7.028], [3.828, 1.819, -7.009], [2.552, -0.001, -5.755], [3.832, 0.901, -5.746], [1.279, 0.906, -5.742], [3.829, 4.515, -5.744], [0.003, 0.001, -5.752], [2.549, 3.615, -5.748], [1.274, 4.52, -5.743], [-0.0, 3.614, -5.751], [2.557, 6.325, -4.466], [1.28, 5.421, -4.474], [1.274, 1.809, -4.473], [5.109, 6.321, -4.465], [-0.006, 2.711, -4.465], [2.555, 2.709, -4.463], [3.83, 1.804, -4.475], [3.831, 5.418, -4.475], [3.832, 4.517, -3.194], [3.832, 0.903, -3.194], [1.278, 4.517, -3.194], [1.278, 0.903, -3.194], [0.0, 0.0, -3.194], [0.0, 3.613, -3.194], [2.555, 0.0, -3.194], [2.555, 3.613, -3.194], [0.0, 6.323, -1.916], [0.0, 2.71, -1.916], [2.555, 6.323, -1.916], [2.555, 2.71, -1.916], [1.278, 1.807, -1.916], [1.278, 5.42, -1.916], [3.832, 1.807, -1.916], [3.832, 5.42, -1.916], [1.278, 0.903, -0.639], [1.278, 4.517, -0.639], [3.832, 0.903, -0.639], [3.832, 4.517, -0.639], [2.555, 3.613, -0.639], [2.555, 7.227, -0.639], [5.11, 3.613, -0.639], [5.11, 7.227, -0.639], [2.555, 2.71, 0.639], [2.555, 6.323, 0.639], [0.0, 2.71, 0.639], [0.0, 6.323, 0.639], [3.832, 5.42, 0.639], [3.832, 1.807, 0.639], [1.278, 5.42, 0.639], [1.278, 1.807, 0.639], [3.832, 4.517, 1.916], [3.832, 0.903, 1.916], [1.278, 4.517, 1.916], [1.278, 0.903, 1.916], [0.0, 0.0, 1.916], [0.0, 3.613, 1.916], [2.555, 0.0, 1.916], [2.555, 3.613, 1.916], [0.0, 6.323, 3.194], [0.0, 2.71, 3.194], [2.555, 6.323, 3.194], [2.555, 2.71, 3.194], [1.278, 1.807, 3.194], [1.278, 5.42, 3.194], [3.832, 1.807, 3.194], [3.832, 5.42, 3.194], [-0.002, -0.002, 4.466], [2.552, -0.002, 4.466], [-0.001, 3.611, 4.466], [2.555, 3.611, 4.468], [3.832, 4.515, 4.472], [1.275, 0.901, 4.469], [1.277, 4.514, 4.471], [3.829, 0.901, 4.47], [3.829, 5.418, 5.75], [1.278, 5.417, 5.75], [1.277, 1.804, 5.748], [-0.001, 6.318, 5.744], [2.554, 6.32, 5.748], [-0.002, 2.707, 5.742], [2.553, 2.709, 5.748], [3.829, 1.805, 5.748], [-0.004, 3.61, 7.004], [-0.003, 0.003, 7.005], [2.552, 0.004, 7.011], [2.552, 3.615, 7.016], [3.828, 4.516, 7.026], [1.274, 4.514, 7.026], [1.276, 0.902, 7.018], [3.829, 0.903, 7.018], [3.832, 5.423, 8.339], [1.273, 5.422, 8.34], [-0.003, 2.683, 8.306], [1.28, 1.807, 8.349], [3.824, 1.808, 8.349], [-0.003, 6.299, 8.328], [2.552, 6.296, 8.338], [2.551, 2.703, 8.329], [-0.003, 3.764, 9.322], [-0.004, 0.204, 9.342], [2.551, 0.187, 9.374], [2.552, 3.782, 9.397], [1.273, 0.851, 9.564], [3.83, 0.85, 9.562], [3.843, 4.453, 9.597], [1.259, 4.449, 9.599], [5.055, 5.066, 11.971], [2.465, 3.117, 13.208], [2.466, 6.96, 13.217], [4.95, 1.4, 14.784], [4.494, 4.993, 15.036], [2.269, 6.734, 16.392], [2.281, 3.271, 16.384], [4.344, 1.361, 17.967], [4.855, 4.947, 18.201], [2.265, 3.263, 19.918], [2.241, 6.598, 19.917]]}}], "notes_on_the_results": {"notes": ["the search could add or remove atoms at the chemical potentials given, as if from a reservoir, and the interface energy includes what that gained; had the two crystals been their only source, with pure elements left over, the same cells would give 3.58 J/m², or less if those elements reacted in turn"]}, "run_times": ["structure search with the learned potential PET-MAD (145 atoms): 641 s on 16 vCPUs (Intel Xeon).", "r²SCAN relaxation in our DFT code (145 atoms): 289 s on 16 vCPUs (Intel Xeon).", "r²SCAN single point in our DFT code (145 atoms): 598 s on 16 vCPUs (Intel Xeon)."]}